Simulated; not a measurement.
{"formula": "H2SO4", "space_group": "P2_1/c", "property": "refractive index and optical absorption", "method": {"name": "r²SCAN+rVV10 by independent particles, moved to HSE06's gap, without excitons, local fields, phonons or spin–orbit coupling", "program": "dft", "known_error": "In our tests on three crystals of molecules or rare-gas atoms the refractive index was 6 to 9% too high, partly because their relaxed cells are denser than the measured ones."}, "notes": ["The onsets rest on HSE06's gap, which is too narrow in such crystals, and leave out excitons, which lower a real edge and so take back much of that error, or reverse it. In our two tests, that gap lay 0.3 and 0.4 eV above the measured edge of absorption.", "The remaining notes are on the crystal's structure and ground state.", "In a crystal of molecules, the gap in r²SCAN+rVV10 was typically 35 to 45% narrower than by G₀W₀ in our tests."], "structure": {"cell": {"a": 7.626, "b": 4.539, "c": 8.357, "beta": 107.89}, "sites": [["H", "4e", 0.0846, 0.2233, 0.426], ["H", "4e", 0.3804, 0.1757, 0.8122], ["S", "4e", 0.2367, 0.5716, 0.823], ["O", "4e", 0.087, 0.5395, 0.6693], ["O", "4e", 0.1807, 0.0682, 0.4689], ["O", "4e", 0.3059, 0.6405, 0.3761], ["O", "4e", 0.4046, 0.1092, 0.3114]], "relaxed_in": "r²SCAN+rVV10", "starting_structure": "a calculated one from the Materials Project"}, "values": {"refractive_index_at_long_wavelengths": 1.56, "electronic_permittivity": 2.45, "refractive_index_at_589_nm": 1.57, "refractive_index_at_589_nm_by_polarisation": {"at 27° from c": 1.54, "at 45° from a": 1.59, "along b": 1.6}, "birefringence_at_long_wavelengths": 0.062, "birefringence_at_589_nm": 0.063, "abbe_number": 90, "onset_of_direct_absorption_at_1_per_μm_eV": 9.3, "onset_above_band_gap_eV": 0.91, "onset_of_direct_absorption_at_10_per_μm_eV": 10.14, "direct_absorption_at_589_nm_per_μm": 0, "efficiency_of_an_ideal_solar_cell_0.5_μm_thick_by_direct_absorption_percent": 0.0}, "ground_state": {"method": "r²SCAN+rVV10", "program": "dft", "energy_above_hull_meV_per_atom": 0, "magnetic_order": "none"}, "notes_on_the_results": {"notes": ["Every transition is moved up by 1.38 eV, which makes the least direct gap 8.44 eV, as in HSE06. The band gap in HSE06 is 8.39 eV, and without phonons nothing is absorbed between the two.", "The transition across r²SCAN+rVV10's least direct gap, at Γ, is forbidden or nearly so: its Kane energy 2|p|²/m is under 0.01 eV. The first transition at that point whose mean Kane energy is 1 eV or more lies 1.30 eV higher.", "Direct absorption that is under 1 per μm, but can still matter in a thick piece, begins at the least direct gap of 8.44 eV.", "Some polarisation reaches 1 per μm at 9.04 eV, and at 9.68 eV all of them do, a spread of 0.64 eV. The first polarisation lies at 29° from a and the last at 47° from a, 76° apart.", "Up to 15 eV, the mean ε₂, smoothed by 0.1 eV, has a peak of 4.4 at 12.1 eV."]}, "run_times": {"this_property": ["HSE06 single point with band energies (28 atoms, 24 k-points, bands at 4 k-points): 20 s on 16 vCPUs (Intel Xeon).", "r²SCAN+rVV10 single point with independent-particle optics (28 atoms, 60 k-points, 30-point k-mesh for the optics, 140 bands, k·p interpolation between the k-points): 23 s on 16 vCPUs (Intel Xeon).", "r²SCAN+rVV10 single point with independent-particle optics (28 atoms, 60 k-points, 1 k-point for the optics, 53 empty bands): 7 s on 16 vCPUs (AMD EPYC).", "Together these used 13 vCPU-minutes."]}}